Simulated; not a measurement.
{"material": "amorphous SiO₂/largely crystalline HfO₂ with an oxide layer of 75% Po and 25% Dy", "family": "dipole layers between amorphous silica and largely crystalline hafnia", "design": {"dopant": "Dy", "codopant": "Po", "share": 75}, "added_cations_1e14_per_cm2": {"Dy": 1.81, "Po": 5.44}, "method": "Learned potentials made this structure. NEP89 quenched the two films, and PET-MAD relaxed them, and then, with every mass set to 25 u, melted the middle of the stack at 5000 K, held it at 3200 K for 4.5 ps, cooled it to 1400 K in 9 ps and then to 100 K, and relaxed it. r²SCAN in our DFT code at 500 eV (PAW, Γ point, dipole correction) then relaxed it for up to 12 steps, towards 0.12 eV/Å. Atoms tagged 0 stayed where the potentials put them, and those tagged 2 moved as one body. The undoped stacks' and crystalline oxides' values were calculated beforehand in our DFT code, with the same PAW files. A threshold shift is the vacuum step of a blank, which is the same stack with a layer of HfO₂, less this stack's. The learned potential is poor for open 4f shells, so it melted Y in place of Dy, and only the DFT relaxation tells the two apart. There Dy is trivalent, with its 4f electrons held in the core, so their levels are left out of the gap.", "check_against_measurements": "This method missed its check: for six elements, differences between mean shifts were 0.32 V off, where 0.25 was allowed and predicting no change gives 0.44. That supports a large change's direction, and not its size. The other quantities are unchecked. Measured with Dy alone, in other stacks: about −0.25 V from a 1 nm cap, of which an unknown share reached the interface (Van Elshocht et al., Journal of Vacuum Science and Technology B 27, 209, 2009). No measured shift was compared for Po.", "limits": "There is no silicon channel, gate metal or fixed charge, and the layer was put at the interface by hand. The potentials have no explicit long-range electrostatics. PET-MAD's energies favour large dipoles more than r²SCAN's do, so it probably exaggerates differences between layers. The slab's free faces can set its gap. The melt's height is fixed by an assumed volume for each oxide, which the added thickness mostly repeats.", "note": "This is one small glass. Its step scatters from glass to glass by 0.6 to 1.2 V, depending on the layer, so only the mean of many is a prediction. A state's shares are as our DFT code divides it among the atoms, and another division would give other shares.", "caution": "Some of these results are doubtful; see the notes after them.", "zero_of_the_shifts": "The blank only adds HfO₂ to HfO₂, which should shift nothing, yet its vacuum step lies 0.26 ± 0.05 V from that of the stack with no layer, for an unknown cause. So the zero of these shifts is unsure by about that much, and those from the blank were mostly more negative than the measured ones.", "threshold_shift_of_all_cells_V": {"mean": -0.756, "standard_error": 0.068, "cells": 127, "mean_from_the_stack_with_no_layer": -0.495}, "r2SCAN": {"vacuum_step_hafnia_less_silica_eV": -0.162, "slab_gap_eV": 2.812, "highest_filled_state_shares": {"O": 0.95, "Si": 0.0, "Hf": 0.05, "Po": 0.0, "Dy": 0.0}, "lowest_empty_state_shares": {"O": 0.49, "Si": 0.02, "Hf": 0.05, "Po": 0.43, "Dy": 0.0}, "threshold_shift_V": -1.478, "largest_force_left_eV_per_angstrom": 0.235, "dopants": {"Dy": {"effective_coordination_number": 5.22, "oxygen_bond_angstrom": 2.229, "share_of_its_oxygens_on_Si": 0.0, "share_of_its_oxygens_on_Hf": 0.89}, "Po": {"effective_coordination_number": 3.85, "oxygen_bond_angstrom": 2.089, "share_of_its_oxygens_on_Si": 0.23, "share_of_its_oxygens_on_Hf": 0.68}}, "Si_O_Si_bridges": 45, "oxygens_on_one_Si": 6, "O_O_bonds": 0}, "HSE06_on_that_structure": {"vacuum_step_hafnia_less_silica_eV": -0.169, "slab_gap_eV": 3.768}, "structure_from_the_learned_potentials": {"cell_angstrom": [10.5, 10.5, 30.0], "elements": "O O Si O Si O Si O O O O Si O Si O O Si O O O O O O Si O O O O Si O O O Si Si Si O O Si O O Si O Si O O Si Si O O Si O Si Si O Si Si O O O O O O O O O O O Si O O Si Si O O Hf Hf O O O Hf Hf O O O O Hf Hf O Hf O Hf Hf O O O O O O O Hf Hf O O O O O O O O O Hf Hf O O O Hf Hf O O Hf O Hf O O O O Hf O Hf Hf O Hf Hf O O O O O Hf O Hf O O O O Po Po O O O O Po Po O O Dy O O O O O O Dy Po O Po O", "tags": "00001100111011010101000000110000100001011011001110101111010001100100101011122122111212212221211121221111211112211212122221222111222112221212122111111111111111111111111", "positions_angstrom": [[2.664, 7.051, 7.717], [5.564, 3.476, 8.188], [6.219, 0.589, 7.218], [2.446, 10.055, 9.128], [4.26, 4.301, 12.032], [5.957, 0.554, 10.802], [6.163, 3.412, 6.687], [1.375, 8.033, 5.684], [0.185, 8.15, 14.788], [6.66, 6.668, 10.287], [0.972, 5.502, 10.481], [8.824, 4.387, 7.506], [4.807, 5.86, 12.029], [8.816, 2.908, 11.861], [7.292, 1.156, 8.33], [4.905, 3.608, 13.339], [5.41, 6.345, 6.194], [4.048, 7.203, 10.001], [6.736, 7.254, 5.885], [0.312, 10.465, 10.396], [0.376, 8.959, 7.935], [8.032, 5.595, 8.185], [9.531, 3.603, 8.746], [0.558, 3.048, 8.768], [3.46, 4.846, 8.766], [6.916, 9.828, 6.483], [6.904, 10.178, 13.21], [7.982, 2.428, 10.534], [0.179, 8.973, 6.337], [4.008, 6.889, 5.5], [3.392, 2.081, 8.788], [5.607, 4.732, 5.87], [1.158, 4.123, 11.284], [7.649, 8.38, 6.676], [3.836, 6.4, 8.644], [9.908, 4.815, 6.365], [5.872, 1.86, 6.221], [0.519, 8.558, 13.261], [5.21, 6.528, 7.793], [1.154, 8.043, 10.167], [9.588, 0.027, 11.454], [7.77, 8.082, 8.286], [5.284, 7.099, 11.05], [9.245, 6.911, 10.22], [9.162, 8.438, 6.038], [3.307, 0.58, 8.166], [7.917, 6.808, 9.272], [9.779, 9.411, 12.606], [9.499, 1.442, 12.302], [0.934, 4.253, 6.259], [10.228, 3.828, 12.016], [4.21, 3.451, 9.052], [7.317, 1.019, 9.999], [4.318, 0.154, 12.866], [1.01, 9.416, 9.36], [5.683, 10.116, 12.175], [0.987, 2.714, 5.638], [4.591, 3.534, 10.645], [1.383, 4.032, 7.789], [1.86, 5.415, 5.626], [4.829, 0.07, 7.914], [1.256, 2.923, 10.205], [8.327, 10.328, 10.479], [2.594, 0.757, 6.711], [7.766, 3.491, 6.706], [7.721, 2.588, 15.11], [0.278, 0.039, 5.83], [2.464, 6.873, 6.097], [5.459, 8.523, 11.759], [0.528, 1.597, 8.019], [0.253, 6.903, 10.817], [1.073, 1.298, 6.49], [2.551, 4.233, 12.157], [7.072, 1.553, 18.182], [3.984, 5.208, 20.21], [2.412, 8.753, 24.079], [0.942, 8.756, 22.686], [7.75, 4.523, 16.951], [8.912, 8.764, 22.479], [2.414, 1.751, 24.079], [0.108, 8.841, 19.704], [2.657, 5.872, 16.354], [1.885, 1.773, 19.983], [1.266, 0.004, 24.5], [8.852, 0.48, 15.417], [2.413, 5.249, 24.077], [10.33, 3.502, 22.964], [7.46, 4.193, 19.757], [7.667, 5.254, 24.063], [3.711, 7.002, 24.449], [5.076, 7.003, 22.974], [3.78, 1.707, 20.259], [3.71, 0.002, 24.454], [10.19, 3.732, 20.849], [7.618, 7.044, 16.01], [1.977, 9.117, 19.998], [8.913, 1.753, 22.481], [5.022, 8.95, 18.623], [0.945, 5.252, 22.681], [5.074, 0.003, 22.976], [9.036, 5.337, 20.274], [2.196, 3.452, 14.97], [4.654, 10.488, 20.797], [4.943, 6.947, 20.876], [3.658, 8.757, 22.493], [5.386, 3.511, 16.135], [3.114, 6.841, 19.14], [4.71, 4.455, 18.454], [8.244, 9.737, 19.161], [6.188, 8.754, 22.68], [5.077, 3.502, 22.973], [9.024, 5.996, 17.022], [2.111, 4.629, 19.896], [6.19, 1.751, 22.687], [6.294, 9.492, 16.116], [10.332, 7.004, 22.962], [3.868, 8.564, 20.209], [8.963, 7.006, 24.432], [6.52, 0.001, 24.498], [7.665, 8.755, 24.065], [8.916, 5.255, 22.478], [8.843, 0.595, 17.531], [1.266, 3.503, 24.5], [8.962, 0.006, 24.442], [3.662, 1.75, 22.493], [4.763, 3.369, 20.846], [0.817, 9.164, 16.483], [1.88, 3.686, 17.646], [7.668, 1.752, 24.069], [10.328, 0.006, 22.966], [3.71, 3.499, 24.449], [1.715, 5.808, 18.183], [0.63, 3.034, 19.181], [6.19, 5.254, 22.679], [6.521, 3.507, 24.494], [1.269, 7.001, 24.495], [0.195, 10.211, 18.081], [8.961, 3.505, 24.434], [3.503, 3.044, 16.667], [3.662, 5.249, 22.493], [6.524, 3.534, 18.146], [0.944, 1.754, 22.684], [6.522, 7.005, 24.493], [9.993, 10.432, 20.892], [10.245, 4.983, 18.574], [2.561, 0.827, 13.734], [8.149, 0.872, 20.504], [7.8, 3.732, 12.747], [9.393, 1.813, 19.246], [2.702, 9.185, 16.522], [3.602, 1.283, 15.485], [7.846, 9.014, 14.894], [1.628, 5.372, 14.706], [0.922, 0.502, 15.111], [10.189, 7.075, 20.738], [4.438, 10.293, 16.964], [0.481, 7.487, 17.792], [10.006, 2.259, 16.994], [4.078, 1.704, 18.163], [0.415, 7.127, 12.433], [8.814, 9.09, 16.806], [10.358, 5.163, 15.655], [6.996, 8.25, 18.001], [9.878, 2.188, 14.991], [1.924, 9.357, 13.134], [6.645, 4.162, 14.548], [8.255, 6.674, 18.788]]}, "structure_after_r2SCAN": {"cell_angstrom": [10.5, 10.5, 30.0], "elements": "O O Si O Si O Si O O O O Si O Si O O Si O O O O O O Si O O O O Si O O O Si Si Si O O Si O O Si O Si O O Si Si O O Si O Si Si O Si Si O O O O O O O O O O O Si O O Si Si O O Hf Hf O O O Hf Hf O O O O Hf Hf O Hf O Hf Hf O O O O O O O Hf Hf O O O O O O O O O Hf Hf O O O Hf Hf O O Hf O Hf O O O O Hf O Hf Hf O Hf Hf O O O O O Hf O Hf O O O O Po Po O O O O Po Po O O Dy O O O O O O Dy Po O Po O", "tags": "00001100111011010101000000110000100001011011001110101111010001100100101011122122111212212221211121221111211112211212122221222111222112221212122111111111111111111111111", "positions_angstrom": [[2.664, 7.051, 7.717], [5.564, 3.476, 8.188], [6.219, 0.589, 7.218], [2.446, 10.055, 9.128], [4.182, 4.261, 12.018], [5.894, 0.523, 10.773], [6.163, 3.412, 6.687], [1.375, 8.033, 5.684], [-0.223, 7.816, 14.678], [6.635, 6.652, 10.287], [0.869, 5.403, 10.334], [8.824, 4.387, 7.506], [4.807, 5.794, 12.032], [8.835, 2.784, 11.932], [7.292, 1.156, 8.33], [4.696, 3.444, 13.282], [5.41, 6.345, 6.194], [4.023, 7.176, 10.014], [6.736, 7.254, 5.885], [0.295, 10.36, 10.391], [0.376, 8.959, 7.935], [8.032, 5.595, 8.185], [9.531, 3.603, 8.746], [0.558, 3.048, 8.768], [3.46, 4.846, 8.766], [6.916, 9.828, 6.483], [6.584, 10.18, 13.277], [7.938, 2.388, 10.611], [0.179, 8.973, 6.337], [4.008, 6.889, 5.5], [3.392, 2.081, 8.788], [5.607, 4.732, 5.87], [1.118, 4.09, 11.233], [7.649, 8.38, 6.676], [3.836, 6.4, 8.644], [9.908, 4.815, 6.365], [5.872, 1.86, 6.221], [0.299, 8.32, 13.239], [5.21, 6.528, 7.793], [1.18, 7.96, 10.128], [9.547, -0.1, 11.408], [7.77, 8.082, 8.286], [5.252, 7.05, 11.068], [9.215, 6.926, 10.184], [9.162, 8.438, 6.038], [3.307, 0.58, 8.166], [7.882, 6.804, 9.262], [9.643, 9.222, 12.503], [9.551, 1.302, 12.267], [0.934, 4.253, 6.259], [10.223, 3.758, 12.009], [4.21, 3.451, 9.052], [7.269, 1.0, 10.008], [3.989, 0.105, 12.603], [1.037, 9.356, 9.354], [5.459, 10.112, 12.134], [0.987, 2.714, 5.638], [4.564, 3.515, 10.634], [1.383, 4.032, 7.789], [1.86, 5.415, 5.626], [4.829, 0.07, 7.914], [1.247, 2.861, 10.198], [8.271, 10.29, 10.446], [2.594, 0.757, 6.711], [7.766, 3.491, 6.706], [7.188, 1.958, 15.128], [0.278, 0.039, 5.83], [2.464, 6.873, 6.097], [5.4, 8.472, 11.784], [0.528, 1.597, 8.019], [0.23, 6.825, 10.724], [1.073, 1.298, 6.49], [2.482, 4.289, 12.099], [6.171, 1.043, 17.84], [3.167, 4.682, 20.074], [1.57, 8.21, 23.9], [0.099, 8.213, 22.507], [7.149, 4.032, 16.86], [8.07, 8.221, 22.3], [1.572, 1.208, 23.9], [-0.668, 8.258, 19.489], [2.064, 5.309, 16.258], [1.012, 1.234, 19.758], [0.424, -0.538, 24.321], [8.542, -0.136, 15.334], [1.571, 4.706, 23.898], [9.487, 2.96, 22.784], [6.62, 3.751, 19.612], [6.824, 4.712, 23.884], [2.869, 6.459, 24.27], [4.234, 6.461, 22.794], [2.894, 1.186, 20.136], [2.868, -0.54, 24.275], [9.357, 3.183, 20.651], [6.969, 6.488, 15.763], [1.17, 8.558, 19.82], [8.07, 1.211, 22.302], [4.274, 8.43, 18.453], [0.102, 4.709, 22.501], [4.232, -0.54, 22.797], [8.248, 4.817, 20.128], [1.619, 3.029, 14.772], [3.814, 9.975, 20.594], [4.138, 6.418, 20.694], [2.816, 8.214, 22.314], [4.806, 3.164, 16.018], [2.327, 6.313, 18.976], [3.891, 3.945, 18.233], [7.339, 9.226, 18.944], [5.346, 8.212, 22.501], [4.235, 2.96, 22.794], [8.395, 5.638, 16.902], [1.313, 4.104, 19.715], [5.348, 1.209, 22.508], [5.549, 8.992, 15.835], [9.489, 6.461, 22.783], [3.079, 8.033, 20.017], [8.121, 6.464, 24.252], [5.678, -0.541, 24.319], [6.823, 8.212, 23.886], [8.074, 4.713, 22.299], [7.985, 0.108, 17.397], [0.424, 2.961, 24.321], [8.119, -0.536, 24.263], [2.82, 1.208, 22.314], [3.927, 2.84, 20.652], [0.209, 8.977, 16.331], [1.1, 3.181, 17.459], [6.826, 1.21, 23.89], [9.486, -0.536, 22.787], [2.868, 2.956, 24.27], [0.935, 5.286, 18.032], [-0.238, 2.482, 18.956], [5.348, 4.712, 22.5], [5.679, 2.964, 24.315], [0.426, 6.458, 24.316], [-0.656, 9.723, 17.968], [8.119, 2.962, 24.255], [2.859, 2.762, 16.647], [2.82, 4.707, 22.314], [5.788, 3.043, 17.994], [0.102, 1.212, 22.505], [5.68, 6.463, 24.314], [9.178, 9.845, 20.699], [9.478, 4.491, 18.426], [2.222, 0.593, 13.65], [7.352, 0.207, 20.418], [7.961, 3.412, 13.08], [8.42, 1.291, 19.138], [2.05, 8.954, 16.621], [3.206, 0.951, 15.358], [7.179, 8.62, 14.732], [1.01, 4.928, 14.618], [0.513, 0.231, 15.046], [9.39, 6.532, 20.568], [3.887, 9.984, 16.924], [-0.3, 7.002, 17.587], [9.325, 1.736, 17.005], [3.308, 1.326, 18.063], [0.342, 6.94, 12.343], [7.963, 8.588, 16.663], [9.772, 4.722, 15.588], [6.182, 7.686, 17.773], [9.337, 1.736, 14.999], [1.74, 9.068, 13.259], [6.316, 3.721, 14.698], [7.506, 6.213, 18.621]]}, "notes_on_the_results": {"known_limit": "Where our DFT code holds a lanthanide's 4f shell in the core, it uses pslibrary's PAW files with an added f projector. That projector was set by agreement with VASP, so a repeat in VASP isn't wholly independent. "}, "run_times": ["melt and quench of 2 cells with the learned potential PET-MAD, 64 runs (167 atoms): 2,096 to 4,806 s each on 4 vCPUs (AMD EPYC, Intel Xeon).", "r²SCAN relaxation in our DFT code, 128 runs (167 atoms): 538 to 2,374 s each on 16 vCPUs (AMD EPYC, Intel Xeon).", "HSE06 single point in our DFT code, 4 runs (167 atoms): 766 to 1,958 s each on 16 vCPUs (AMD EPYC, Intel Xeon)."]}